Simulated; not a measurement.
{"formula": "Sr2ZrGeO6", "space_group": "Fm-3m", "property": "phonon spectrum", "method": {"name": "harmonic phonons by finite displacements in r²SCAN", "program": "Our DFT code for the forces and phonopy 4.13 for the interpolation, with our own scripts for the force constants and sums", "known_error": "In our tests of r²SCAN, 11 of 136 crystals with a measured structure had an imaginary mode, and in 7 crystals whose lowest mode was at 20i to 73i cm⁻¹, VASP's lay within 9 cm⁻¹ of it."}, "notes": ["The force constants are from frozen waves at 8 distinct wavevectors, on a superlattice that is at least 22 Å across.", "The LO–TO splitting is from Born charges and ε∞ found by perturbation theory in our DFT code with r²SCAN.", "The zone's boundary is listed only where a wave doubles the cell.", "The dispersion's lines are in the reciprocal axes of the conventional cell, and run from Γ up to the wave that doubles the primitive cell. At ζ = 0 the longitudinal modes have their shift for that direction.", "A negative frequency is an imaginary one.", "The remaining notes are on the crystal's structure and ground state.", "The gap in r²SCAN is typically 20 to 30% too narrow, by our tests."], "caution": "Some of these results are doubtful; see the notes after them.", "values": {"has_imaginary_modes": true, "most_imaginary_frequency_cm-1": -87, "most_imaginary_at": "Γ", "highest_frequency_cm-1": 840, "optical_frequencies_at_gamma_cm-1": [-87, -87, -87, 127, 127, 127, 127, 127, 127, 268, 268, 268, 273, 273, 273, 350, 350, 350, 436, 436, 436, 559, 559, 635, 635, 635, 840], "frequencies_at_zone_boundary_cm-1": {"X": [-40, 98, 98, 100, 102, 102, 149, 149, 170, 187, 250, 250, 250, 273, 273, 290, 290, 300, 356, 356, 411, 411, 464, 481, 566, 621, 625, 625, 761, 810], "L": [95, 95, 107, 110, 110, 123, 144, 144, 149, 173, 173, 221, 252, 256, 275, 275, 316, 316, 375, 375, 396, 396, 463, 482, 523, 523, 650, 650, 807, 816]}, "dispersion_cm-1": {"(ζ, 0, 0)": {"ζ = 0": [-87, -87, -87, 0, 0, 0, 127, 127, 127, 127, 127, 163, 268, 268, 268, 273, 273, 337, 350, 350, 436, 436, 436, 479, 559, 559, 635, 635, 770, 840], "ζ = 1/2": [-67, 72, 72, 115, 116, 116, 131, 139, 139, 144, 144, 208, 272, 276, 276, 285, 285, 285, 353, 353, 425, 425, 451, 469, 563, 587, 630, 630, 769, 829], "ζ = 1": [-40, 98, 98, 100, 102, 102, 149, 149, 170, 187, 250, 250, 250, 273, 273, 290, 290, 300, 356, 356, 411, 411, 464, 481, 566, 621, 625, 625, 761, 810]}, "(ζ, ζ, 0)": {"ζ = 0": [-87, -87, -87, 0, 0, 0, 127, 127, 127, 127, 127, 163, 268, 268, 268, 273, 273, 337, 350, 350, 436, 436, 436, 479, 559, 559, 635, 635, 770, 840], "ζ = 1/2": [89, 91, 106, 114, 115, 132, 140, 145, 155, 160, 176, 214, 237, 268, 282, 290, 297, 337, 353, 360, 404, 407, 465, 474, 522, 582, 627, 650, 792, 818], "ζ = 1": [-40, 98, 98, 100, 102, 102, 149, 149, 170, 187, 250, 250, 250, 273, 273, 290, 290, 300, 356, 356, 411, 411, 464, 481, 566, 621, 625, 625, 761, 810]}, "(ζ, ζ, ζ)": {"ζ = 0": [-87, -87, -87, 0, 0, 0, 127, 127, 127, 127, 127, 163, 268, 268, 268, 273, 273, 337, 350, 350, 436, 436, 436, 479, 559, 559, 635, 635, 770, 840], "ζ = 1/4": [66, 68, 68, 87, 87, 112, 121, 121, 121, 144, 144, 168, 252, 274, 274, 304, 304, 318, 344, 344, 425, 425, 449, 482, 541, 541, 643, 643, 783, 833], "ζ = 1/2": [95, 95, 107, 110, 110, 123, 144, 144, 149, 173, 173, 221, 252, 256, 275, 275, 316, 316, 375, 375, 396, 396, 463, 482, 523, 523, 650, 650, 807, 816]}}, "density_of_states": {"bin_width_cm-1": 50, "percent_of_modes": [1, 7, 18, 9, 7, 11, 7, 8, 5, 6, 3, 3, 7, 0, 0, 3, 4], "percent_imaginary": 0.6}, "mean_frequency_cm-1": null, "zero_point_energy_meV_per_atom": null, "vibrational_entropy_J_per_K_mol_atoms": null, "isochoric_heat_capacity_J_per_K_mol_atoms": null}, "structure": {"cell": {"a": 7.925}, "sites": [["Sr", "8c", 0.25, 0.25, 0.25], ["Zr", "4a", 0, 0, 0], ["Ge", "4b", 0.5, 0.5, 0.5], ["O", "24e", 0.2611, 0, 0]], "relaxed_in": "r²SCAN", "starting_structure": "a calculated one from the Materials Project"}, "ground_state": {"method": "r²SCAN", "program": "our DFT code", "energy_above_hull_meV_per_atom": 5, "magnetic_order": "none"}, "notes_on_the_results": {"notes": ["There are imaginary modes at 3 of the 8 wavevectors that were calculated. The lowest calculated mode is 87i cm⁻¹ at Γ. It has 100% of its kinetic energy on O. O moves furthest. So the crystal would distort at 0 K, unless zero-point motion prevents it. Heat can make such a structure stable, which harmonic phonons can't show.", "The optical frequencies at Γ are without the shift of the longitudinal modes, which takes none above the highest.", "The sums over the modes don't count as values, since they need every mode to be real. With every imaginary mode, which is 0.6% of all, taken as a real one of the same size, the sums over the zone give a mean frequency of 326 cm⁻¹, a zero-point energy of 60.5 meV per atom, and at 298 K an entropy of 22.3 and a heat capacity of 19.8 J/(K·mol of atoms). The lowest gap in the spectrum runs from 483 to 522 cm⁻¹."]}, "run_times": {"this_property": ["Our DFT code, r²SCAN single point, 13 runs: from 7 s (10 atoms, 4×4×4 k-mesh) to 21 s (20 atoms, 32 k-points) on 4 vCPUs (AMD EPYC), summing to 3.8 min.", "Our DFT code, r²SCAN single point, 25 runs (40 atoms, 16 k-points): 11 to 17 s each on 16 vCPUs (AMD EPYC), summing to 6.2 min.", "Our DFT code, r²SCAN DFPT permittivity and Born charges with their ground state (10 atoms, 4×4×4 k-mesh, further k-points of its own for the field's response): 16 s on 4 vCPUs (AMD EPYC).", "phonopy, phonon spectrum and thermal properties from given force constants (10 atoms): 3 s on 4 vCPUs (AMD EPYC).", "phonopy, phonon density of states from given force constants (10 atoms): 4 s on 4 vCPUs (AMD EPYC).", "phonopy, phonon dispersion from given force constants (10 atoms): 2 s on 4 vCPUs (AMD EPYC).", "Together these used 1.9 vCPU-hours."]}}